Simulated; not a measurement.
{"formula": "Cs2Sb3O(PO4)3", "space_group": "P-1", "property": "Mössbauer parameters", "of": {"nucleus": "121Sb"}, "method": {"name": "r²SCAN", "program": "dft", "known_error": "In our tests its isomer shifts missed 16 measured ones by 0.5 mm/s on average, and its quadrupole couplings missed 83 measured ones of various elements, three of them Sb's, by 10% in the median."}, "notes": ["The parameters are for atoms at rest. Velocities are for the γ ray of 37.13 keV. The coupling is eQVzz, for the ground level's tabulated quadrupole moment Q of −543 mb (Stone, IAEA, INDC(NDS)-0833, 2021). A site's number counts its element's sites in the structure's order.", "The isomer shift is against InSb, from the density at the nucleus by a straight line that is fitted to the measured shifts of 16 sites. In our tests that line put InSb itself at +0.47 mm/s, and not at zero. How well it ranks similar crystals hasn't been tested.", "Spin–orbit coupling is left out, which can move the gradients at and beside Sb. In our tests it moved some heavy elements' by next to nothing, and Bi's in Bi₂Se₃ by over half.", "The remaining notes are on the crystal's structure and ground state.", "The gap in r²SCAN is typically 20 to 30% too narrow, by our tests."], "values": {"sites": {"Sb1": {"isomer_shift_mm_per_s": -5.06, "quadrupole_coupling_mm_per_s": 16.09, "Vzz_1e21_V_per_m2": -36.7, "asymmetry": 0.34, "Vzz_axis": "at 37° to its shortest bond (to O)"}, "Sb2": {"isomer_shift_mm_per_s": -4.83, "quadrupole_coupling_mm_per_s": 15.67, "Vzz_1e21_V_per_m2": -35.7, "asymmetry": 0.13, "Vzz_axis": "at 46° to its shortest bond (to O)"}, "Sb3": {"isomer_shift_mm_per_s": -5.38, "quadrupole_coupling_mm_per_s": 17.98, "Vzz_1e21_V_per_m2": -41.0, "asymmetry": 0.19, "Vzz_axis": "at 20° to its shortest bond (to O)"}}, "mean_isomer_shift_mm_per_s": -5.09}, "structure": {"cell": {"a": 7.362, "b": 9.693, "c": 11.698, "alpha": 98.72, "beta": 105.05, "gamma": 109.04}, "sites": [["Cs", "2i", 0.0213, 0.1328, 0.2084], ["Cs", "2i", 0.3687, 0.6242, 0.5828], ["Sb", "2i", 0.0715, 0.4047, 0.8105], ["Sb", "2i", 0.3723, 0.1243, 0.6326], ["Sb", "2i", 0.4902, 0.7339, 0.9571], ["P", "2i", 0.0232, 0.2163, 0.5406], ["P", "2i", 0.3317, 0.5321, 0.1659], ["P", "2i", 0.3928, 0.9531, 0.1454], ["O", "2i", 0.0107, 0.3534, 0.6237], ["O", "2i", 0.0937, 0.1192, 0.6267], ["O", "2i", 0.1693, 0.535, 0.23], ["O", "2i", 0.1821, 0.2711, 0.4804], ["O", "2i", 0.193, 0.8765, 0.5479], ["O", "2i", 0.2457, 0.8886, 0.2095], ["O", "2i", 0.2469, 0.6104, 0.8159], ["O", "2i", 0.2675, 0.5621, 0.0398], ["O", "2i", 0.3329, 0.8695, 0.0092], ["O", "2i", 0.3493, 0.3797, 0.1606], ["O", "2i", 0.3947, 0.0532, 0.7867], ["O", "2i", 0.4295, 0.1218, 0.1533], ["O", "2i", 0.4612, 0.3428, 0.7514]], "relaxed_in": "r²SCAN", "starting_structure": "a measured one from the Crystallography Open Database"}, "ground_state": {"method": "r²SCAN", "program": "dft", "energy_above_hull_meV_per_atom": 0, "magnetic_order": "none"}, "notes_on_the_results": {"notes": ["By Löwdin's projections, Sb1's valence shell holds 1.73 s and 1.73 p electrons, of which the p orbital along the axis of Vzz holds 0.76 electrons, and the two across it 0.48 each on average; Sb2's valence shell holds 1.70 s and 1.74 p electrons, of which the p orbital along the axis of Vzz holds 0.78 electrons, and the two across it 0.48 each on average; Sb3's valence shell holds 1.72 s and 1.77 p electrons, of which the p orbital along the axis of Vzz holds 0.77 electrons, and the two across it 0.50 each on average. These counts move charge from anions to cations, so they compare only between sites with like neighbours, and to about 0.03 electron. In our tests such counts followed large changes of a gradient, but not always those of about 10%. In a few test crystals an s electron was worth about −19 mm/s of shift, and a p electron +1."]}, "run_times": {"this_property": ["r²SCAN single point with electric field gradients (42 atoms, 60 k-points): 35 s on 16 vCPUs (AMD EPYC).", "r²SCAN single point (42 atoms, 60 k-points): 49 s on 16 vCPUs (AMD EPYC).", "Together these used 22 vCPU-minutes."]}}